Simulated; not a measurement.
{"film": "amorphous InGaZnO₄ of low density (4.75 g/cm³)", "defect": "two H in an oxygen vacancy", "method": "Plane-wave PAW DFT in VASP 6.6.1, with the potentials In_d, Ga_d_GW, Zn, O and H, at 450 eV, in a periodic amorphous cell of about 72 metal atoms, made self-consistent at the one k-point (¼, ¼, ¼). Each run begins with a rough one in PBEsol, which in a charged cell gives a BRMIX warning, as it starts from neutral atoms. Every run is a single point at a structure that r²SCAN relaxed in our DFT code, in a cell that a learned potential had quenched. A defect's structure is a minimum from a search about one site. It needn't be the lowest there, nor its charge the stable one. The cell has one defect for about 100 O, and a uniform background cancels any charge. Its O are matched to the perfect film's by the least movement, which also names any vacant site, and a distance from the defect is from the nearest of that site and its H. r²SCAN and LAK are meta-GGAs, and HSE06 is a screened hybrid. A quadrupole coupling, as NMR sees it, is C_Q = eQV_zz/h, where V_zz is the largest principal value in size of the electric field gradient at the nucleus, with the atoms at rest and no spin. η is that tensor's asymmetry, from 0 to 1, and near 1 the sign of C_Q means little. Q is 2.85783 for ²H, −25.58 for ¹⁷O, 772 for ¹¹⁵In, 107 for ⁷¹Ga and 122 for ⁶⁷Zn, in mb (Pyykkö, Mol. Phys. 116, 1328, 2018), the last good to 8%. The cores are frozen, so their polarisation is left out. The atoms described are any H, any hydroxyl's O, the nearest metal to any H on metal and, where electrons are trapped, the nearby metal or pair of metals whose spheres gain most s electrons in r²SCAN. Beside an H, those must also match the metals that hold the electrons in our DFT code. If that leaves no O or no metal, the most changed one is added, which is that within 4 Å whose 1s level the defect moves most, up or down. In, Ga and Zn count as bonded to O within 2.65, 2.35 and 2.5 Å, and to H within 2.45, 2.2 and 2.25, and H to O within 1.3.", "film's_making": "The film is modelled by 8 cubic, periodic and stoichiometric cells of 168 atoms, with no surface and no hydrogen of their own. A learned potential cooled each from a melt, at 10 K/ps from 1,900 to 700 K, in a swollen box that it then released, which left it less dense, with wider voids. r²SCAN relaxed the cells to zero pressure, though a cube keeps a shear stress of about 1 GPa, and aged them: it put a vacancy (neutral, and +2) or a proton at each O, or a hydride beside each metal atom, relaxed, undid that and relaxed again, and kept any form that was over 0.04 eV lower with no O–O or metal–metal bond. A wider search can still find lower ones. A sputtered or ALD film isn't made so, and its structure may differ.", "known_errors": "Against PySCF's r²SCAN with all electrons in 11 small molecules, the gradients at In, Ga and Zn were on average 10 to 12% too small with the usual potentials, and 2 to 4% with semicore ones, which free the next s and p shells. With either they were about 4% too small at O, and 3% too large at H. In four cells of amorphous InGaZnO₄, semicore potentials raised In's by 10%, Ga's by 9% and Zn's by 4%. No value here is corrected for that. In five defects' cells with the usual potentials, a cutoff of 600 eV or four k-points moved an element's in r²SCAN by under 1% on average. No larger cell was tried, and no second code has repeated a film.", "lab_check": "Against seven measured couplings of Zn, Ga and O in crystalline oxides and hydroxides, r²SCAN's median miss was 20%, which misses our bar of 15%, LAK's 20% and HSE06's 18%. r²SCAN's were 20 to 26% too small at three Ga, 43% at the one Zn, and up to 17% too large at three O. With semicore potentials, which we tried afterwards, its median miss was 18%. We found none at In or H, or in a film.", "series": "Quadrupole couplings: pairs of H in oxygen vacancies in amorphous InGaZnO₄ of low density (4.75 g/cm³)", "cell": {"name": "cell 3, site 119", "atoms_with_no_defect": "In24 Ga24 Zn24 O96", "side_Å": 13.65, "film's_density_g/cm³": 4.75}, "charge": "+2", "hydrogen_is": "one H on metal and a hydroxyl", "metals_about_the_vacant_site_in_the_perfect_film": "InZn3", "atoms_within_4_Å_of_the_defect_or_described_below,_by_their_numbers_in_this_cell,_xyz_in_Å": "the vacant site: 0.33 0.12 0.17; H 167: 0.00 0.00 0.00; H 168: -0.68 -0.64 4.38; O 121: -1.20 -1.43 4.14; Zn 69: 0.23 1.22 -1.36; In 8: 0.89 -1.72 -0.14; Zn 55: -0.98 1.25 1.16; O 90: 2.08 1.45 -1.04; Zn 63: -0.68 -2.32 2.44; O 163: 0.19 1.16 2.65; In 16: -3.29 -1.17 4.35; O 85: -1.04 2.47 -0.53; O 144: -1.31 -2.35 0.63; O 118: 1.19 -1.80 2.09; O 129: 1.17 -1.19 -2.31; Zn 70: 1.74 -0.05 2.96; O 75: -2.80 0.78 0.74; O 84: 2.20 0.05 4.96; In 5: -0.58 -3.65 5.19; O 78: 2.99 -1.52 -0.34; Zn 59: 3.14 1.55 0.53; O 76: -0.30 1.01 -3.17; O 124: 1.41 -3.04 5.45; O 117: -2.06 -2.97 6.54; O 159: -3.80 0.21 5.70; In 17: 3.06 -0.26 -2.06; O 123: -0.96 -4.07 3.20; Zn 54: -0.32 -0.85 -3.58; O 138: 3.40 0.73 2.17; Ga 36: 0.63 2.76 3.48; O 106: -0.33 3.06 5.04; O 82: -3.86 -1.15 2.38; O 115: 0.45 -3.58 -1.17; In 11: -3.12 2.03 -0.91", "nuclei": [{"nucleus": "²H of atom 167", "is": "an H on metal", "neighbours_(and_how_many_O_each_metal_has)": "Zn at 1.84 Å (3 O), In at 1.94 Å (5 O), Zn at 1.97 Å (3 O); nearest O at 2.73 and 2.74 Å", "C_Q_MHz": {"r²SCAN": 0.038, "LAK": 0.04, "HSE06": 0.039}, "η": {"r²SCAN": 0.98, "LAK": 0.97, "HSE06": 0.99}}, {"nucleus": "²H of atom 168", "is": "a hydroxyl's H", "neighbours_(and_how_many_O_each_metal_has)": "nearest O at 0.968 and 2.65 Å; its O has Zn at 1.99 Å (4 O), In at 2.12 Å (4 O), In at 2.54 Å (5 O)", "C_Q_MHz": {"r²SCAN": 0.294, "LAK": 0.295, "HSE06": 0.295}, "η": {"r²SCAN": 0.05, "LAK": 0.06, "HSE06": 0.06}}, {"nucleus": "¹⁷O of atom 121", "is": "a hydroxyl's O", "neighbours_(and_how_many_O_each_metal_has)": "Zn at 1.99 Å (4 O), In at 2.12 Å (4 O), In at 2.54 Å (5 O); H at 0.968 Å", "from_the_defect_Å": 0.97, "in_the_perfect_film": "Zn at 1.91 Å (4 O), In at 2.02 Å (4 O), In at 2.18 Å (5 O)", "moved_from_there_Å": 0.25, "in_the_perfect_film_in_r²SCAN": {"C_Q_MHz": -3.24, "η": 0.93}, "C_Q_MHz": {"r²SCAN": -6.48, "LAK": -6.65, "HSE06": -6.51}, "η": {"r²SCAN": 0.62, "LAK": 0.55, "HSE06": 0.65}}, {"nucleus": "⁶⁷Zn of atom 69", "is": "the nearest metal to an H on metal", "neighbours": "O at 1.89, 1.90 and 1.97 Å; H at 1.84 Å; nearest metal Zn at 2.80 Å", "from_the_defect_Å": 1.84, "in_the_perfect_film": "O at 1.90, 1.93, 1.96 and 2.00 Å; nearest metal Zn at 2.89 Å", "moved_from_there_Å": 0.12, "in_the_perfect_film_in_r²SCAN": {"C_Q_MHz": 26.7, "η": 0.34}, "C_Q_MHz": {"r²SCAN": 30.4, "LAK": 30.4, "HSE06": 30.6}, "η": {"r²SCAN": 0.43, "LAK": 0.43, "HSE06": 0.45}}], "other_atoms_within_4_Å": {"columns": "the atom (and its neighbours), its distance from the defect in Å, C_Q in MHz in the perfect film in r²SCAN, the same here in r²SCAN, LAK and HSE06, and η here in r²SCAN", "rows": ["In 8 (5 O and 1 H, was 6 O) 1.94 -201 85 82 90 0.71", "Zn 55 (3 O and 1 H, was 4 O) 1.97 34.8 -32.3 -32.5 -33.9 0.83", "O 90 (In2Zn2) 2.51 1.42 -2.20 -2.12 -2.16 0.38", "Zn 63 (4 O) 2.57 21.9 20.6 20.9 20.9 0.47", "O 163 (GaZn2) 2.65 5.29 4.96 4.55 5.14 0.41", "In 16 (4 O) 2.66 266 -230 -230 -249 0.72", "O 85 (In2Zn2) 2.73 2.28 2.34 2.16 2.53 0.82", "O 144 (In2GaZn) 2.77 3.44 3.53 3.29 3.71 0.41", "O 118 (In2Zn2) 2.84 2.29 2.04 1.96 2.14 0.55", "O 129 (In2Zn2) 2.86 -2.92 -2.52 -2.37 -2.63 0.84", "Zn 70 (4 O) 2.87 11.4 -7.0 -7.1 -7.2 0.65", "O 75 (InGaZn) 3.00 4.37 4.44 4.12 4.63 0.71", "O 84 (Ga2Zn) 3.02 5.73 5.29 4.96 5.45 0.24", "In 5 (5 O) 3.12 -39 131 130 141 0.34", "O 78 (In2Ga, was In2GaZn) 3.16 3.99 4.87 4.52 5.15 0.25", "Zn 59 (3 O, was 4 O) 3.17 -42.5 46.5 47.2 47.4 0.70", "O 76 (GaZn2) 3.34 4.75 4.78 4.35 4.99 0.51", "O 124 (In3) 3.36 5.68 5.62 5.10 5.95 0.37", "O 117 (InGaZn) 3.46 4.91 5.19 4.76 5.37 0.67", "O 159 (In2Zn) 3.50 -4.19 -4.61 -4.21 -4.89 0.69", "In 17 (5 O) 3.54 290 247 242 262 0.82", "O 123 (In2Zn) 3.63 -3.10 3.50 -3.23 3.73 0.97", "Zn 54 (4 O) 3.69 38.2 38.4 39.1 38.9 0.41", "O 138 (Zn4) 3.71 2.38 -2.64 -2.51 -2.70 0.41", "Ga 36 (4 O) 3.76 -9.4 -7.7 -7.6 -8.0 0.74", "O 106 (Ga2Zn) 3.78 5.86 5.62 5.11 5.83 0.40", "O 82 (In2Ga) 3.79 5.71 5.85 5.36 6.11 0.12", "O 115 (InGaZn) 3.80 4.24 4.20 3.94 4.37 0.36", "In 11 (5 O) 3.83 -49 -97 -95 -102 0.65"]}, "run_times": ["r²SCAN ground state, with core levels and field gradients, in VASP, 2 runs (168 to 169 atoms): 928 to 1,274 s each on 16 vCPUs (AMD EPYC, Intel Xeon).", "LAK ground state, with core levels and field gradients, in VASP (169 atoms): 1,000 s on 16 vCPUs (AMD EPYC).", "HSE06 ground state, with core levels and field gradients, in VASP (169 atoms): 2,628 s on 16 vCPUs (AMD EPYC)."]}